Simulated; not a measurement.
{"formula": "Y2Zn16In", "space_group": "R3m", "property": "plasma frequency and Fermi velocity", "method": {"name": "r²SCAN", "program": "The DFT code and BoltzTraP2 26.3.1", "known_error": "In our tests on 28 metals, its plasma frequencies missed the measured ones by 13% in the median and were mostly too high, most of all in the magnets Fe and FeSn, at 1.7 and 2.6 times the measured."}, "notes": ["BoltzTraP2 interpolated the bands from 3984 irreducible k-points. The sums over the Fermi surface are at 300 K, without spin–orbit coupling. The plasma frequency is Drude's, unscreened. All electrons are taken to have one mean free path λ, which isn't calculated. Correlations that make electrons heavier are left out."], "values": {"plasma_frequency_eV": 4.37, "rms_fermi_velocity_1e5_m_per_s": 7.87, "resistivity_times_mean_free_path_1e-16_ohm_m2": 21.3, "lowest_plasma_frequency_eV": 4.2, "highest_plasma_frequency_eV": 4.7, "resistivity_times_mean_free_path_along_best_axis_1e-16_ohm_m2": 19.2, "resistivity_times_mean_free_path_along_worst_axis_1e-16_ohm_m2": 22.5}, "structure": {"cell": {"a": 8.963, "c": 13.022}, "sites": [["Y", "3a", 0, 0, 0], ["Y", "3a", 0, 0, 0.3241], ["Zn", "3a", 0, 0, 0.5543], ["Zn", "9b", 0.161, 0.839, 0.493], ["Zn", "9b", 0.1624, 0.8376, 0.1481], ["Zn", "9b", 0.1747, 0.8253, 0.8395], ["Zn", "18c", 0.0004, 0.3027, 0.6596], ["In", "3a", 0, 0, 0.7591]], "relaxed_in": "r²SCAN", "starting_structure": "a calculated one from the Alexandria database"}, "ground_state": {"method": "r²SCAN", "program": "dft", "energy_above_hull_meV_per_atom": 11, "magnetic_order": "none"}, "notes_on_the_results": {"notes": ["The plasma frequency is 4.20 eV in the ab plane and 4.70 along c, with a root mean square of 4.37. On their own k-mesh, these sums have 0.19 states per eV and atom at the Fermi level.", "The resistivity times λ is 22.5 × 10⁻¹⁶ Ω m² in the ab plane and 19.2 along c, with a harmonic mean of 21.3."]}, "run_times": {"this_property": ["r²SCAN single point with band energies, 12 runs (19 atoms, 175 k-points): from 15 s (bands at 44 k-points) to 5.9 min (bands at 1,572 k-points) on 16 vCPUs, summing to 26 min.", "BoltzTraP2, band interpolation and Boltzmann transport, 5 runs (19 atoms): from 6 s (4 bands, 44 irreducible k-points) to 20 s (6 bands, 1,572 irreducible k-points) on 4 vCPUs (AMD EPYC), summing to 47 s.", "BoltzTraP2, band interpolation and Boltzmann transport (19 atoms, 6 bands, 3,984 irreducible k-points): 85 s on 32 vCPUs (AMD EPYC).", "Together these used 7.6 vCPU-hours."]}}